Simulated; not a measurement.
{"formula": "Sr2YPuO6", "space_group": "P2_1/c", "property": "band gap", "method": {"name": "HSE06, without phonons or spin–orbit coupling", "program": "dft", "known_error": "We have no test on such magnets, and in our tests on four magnetic dioxides of actinides HSE06 missed the measured gap by 0.3 eV on average."}, "notes": ["Whether the gap is direct is judged in the zone of the magnetic cell, which is twice as large as the crystal's primitive cell and folds its bands.", "Spin–orbit coupling, which is left out, splits a partly filled f shell, and may change this gap markedly.", "The remaining notes are on the crystal's structure and ground state.", "A partly filled 5f shell has several states in r²SCAN, and a calculation can end in one that is up to 0.1 eV per atom above the lowest, with another gap and another ranking of the magnetic orders.", "r²SCAN puts the filled 5f levels of plutonium too high and the empty ones too low, so the real gap may be much wider than r²SCAN's, as it was by 1.5 to 2 eV in our tests of three dioxides.", "r²SCAN can choose the wrong magnetic order, or give one to a crystal that really has none."], "caution": "The crystal's structure or ground state is in some doubt; see the notes after the results.", "values": {"band_gap_eV": 3.11, "gap_type": "direct", "least_direct_gap_eV": 3.11, "band_gap_with_spin_orbit_eV": null}, "structure": {"cell": {"a": 5.933, "b": 6.057, "c": 10.323, "beta": 125.1}, "sites": [["Sr", "4e", 0.2608, 0.0438, 0.7491], ["Y", "2a", 0, 0, 0], ["Pu", "2d", 0.5, 0, 0.5], ["O", "4e", 0.1591, 0.0363, 0.2572], ["O", "4e", 0.262, 0.699, 0.0504], ["O", "4e", 0.357, 0.2129, 0.0546]], "relaxed_in": "r²SCAN", "starting_structure": "a calculated one from the Alexandria database"}, "ground_state": {"method": "r²SCAN", "program": "dft", "energy_above_hull_meV_per_atom": 0, "band_gap_eV": 1.35, "band_gap_with_spin_orbit_eV": 1.35, "magnetic_order": "antiferromagnetic"}, "notes_on_the_results": {"notes": ["HSE06 with spin–orbit coupling isn't set up here for magnets. The change that the coupling makes in r²SCAN would leave a gap of 3.11 eV, but what it does to this partly filled shell there needn't hold in HSE06.", "The remaining notes are on the crystal's structure and ground state.", "The ground state's moments on plutonium are the spins alone, without the orbital moments that spin–orbit coupling brings. The real moments on plutonium, and their order, may be quite different, or they may vanish."]}, "run_times": {"this_property": ["HSE06 single point with band energies, 2 runs (40 atoms, 12 k-points, bands at 4 k-points, spin-polarised): 60 to 62 min each on 32 vCPUs (Intel Xeon).", "PBEsol+U single point, 2 runs (40 atoms, 9 k-points, spin-polarised): 28 s to 8.6 min each on 4 vCPUs (Intel Xeon).", "PBEsol+U search for the lowest filling of the orbitals (40 atoms, 9 k-points, spin-polarised, light settings): 9.3 min on 4 vCPUs (Intel Xeon).", "HSE06 single point with band energies, with its SCF unconverged (40 atoms, 12 k-points, bands at 4 k-points, spin-polarised): 7.4 min on 32 vCPUs (Intel Xeon).", "Together these used 70 vCPU-hours."]}}